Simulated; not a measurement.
{"formula": "RbHoCdBr6", "space_group": "P-31c", "property": "band gap", "method": {"name": "HSE06, without phonons or spin–orbit coupling", "program": "our DFT code"}, "notes": ["Real 4f levels can lie within the gap, and absorb light below it.", "The remaining notes are on the crystal's structure and ground state.", "Ho is calculated as trivalent, with its 4f electrons held in the core, so their moment and levels are left out. Its PAW file is pslibrary's, regenerated with an added f projector that was set by agreement with VASP."], "structure": {"cell": {"a": 7.188, "c": 14.509}, "sites": [["Rb", "2b", 0, 0, 0], ["Ho", "2c", "1/3", "2/3", 0.25], ["Cd", "2d", "2/3", "1/3", 0.25], ["Br", "12i", -0.0002, 0.3754, 0.1385]], "relaxed_in": "r²SCAN+rVV10", "starting_structure": "a calculated one from the Alexandria database"}, "values": {"band_gap_eV": 4.68, "gap_type": "direct", "valence_top_at": "Γ", "conduction_bottom_at": "Γ", "least_direct_gap_eV": 4.68}, "ground_state": {"method": "r²SCAN+rVV10", "program": "our DFT code", "energy_above_hull_meV_per_atom": 28, "band_gap_eV": 4.01, "magnetic_order_without_4f_moments": "none"}, "notes_on_the_results": {"on_the_method": {"known_error": "In our tests on ten ionic halides to which it gave 4 to 6 eV, HSE06 was 1.1 to 2.6 eV narrower than the measured band gap."}}, "run_times": {"this_property": ["Our DFT code, HSE06 single point with band energies (18 atoms, 12 k-points, bands at 3 k-points): 70 s on 16 vCPUs (AMD EPYC)."]}}